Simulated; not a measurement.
{"material": "Ca on BP(001)", "family": "semiconductors under one contact", "design": {"semiconductor": "BP", "face": "(001)", "contact": "Ca"}, "name": "Ca on BP(001)", "semiconductor": "BP", "semiconductor_face": "(001)", "contact": "Ca", "contact_structure": "fcc", "contact_space_group": "Fm-3m", "spin": "none, so any magnetic order is left out", "terminating_element": null, "segregated_element": null, "method": "Periodic cells of alternating semiconductor and contact, each with two interfaces and its own orientation of the contact, which takes the strain. The learned potential PET-MAD chose each cell's endings and arrangement. Our DFT code then relaxed all but the semiconductor's middle in r²SCAN (PAW, 480 eV). A barrier joins r²SCAN's Fermi level to the bulk's HSE06 band edges through the electrostatic potential in that middle, with spin–orbit coupling in the valence edge. It and the interface energy are means of the cell's two interfaces. The interface energy is against the bulk semiconductor and the strained contact, whose strain energy is the learned potential's, at the chemical potentials given, which are in the middle of any range that is left free, and against the pure element for any added atoms. That with no reservoir has each cell at the potentials that favour it least, of those that the two crystals allow. A relaxation has settled once its forces are under 0.12 eV/Å and the next step promises under 0.03 eV, or once they are under 0.35 eV/Å and two steps have gained under 0.03 eV.", "check_against_measurements": {"summary": "The calculated electron barriers were compared with 84 published values, for cleanly laid metals and a few silicides on 16 semiconductors, and their difference between two semiconductors under one contact was 0.42 eV off (root mean square), or 0.38 eV without two partly finished cases. Diamond, SiC, GaN and ZnO were then set aside, as their barriers had been 0.6 to 1.2 eV off in separate checks of changing the contact, and on the other eleven it was 0.30 eV off, against 0.58 eV for predicting none, with barriers that were 0.16 eV too low on average, and nearly 0.4 eV on ZnS, ZnTe and CdTe. The difference between two contacts on one III–V crystal was worse than predicting none, and so was that between two nitrides or other such compounds on Si or Ge. On Ge, counting a later comparison, six of the seven contacts that were calculated under 0.35 eV measure 0.49 to 0.60. The ordered alloys, InAs, GaSb, AlSb, AlP, BP, BAs, BeTe, CdSe, the polar faces of CdS, compound contacts on any of these but Si and Ge, hole barriers, interface energies and the effect of changing the face are unchecked.", "properties": {"electron barrier": {"bar": "missed, with an error in a change of 0.42 eV, against a bar of 0.40 and 1.50 for predicting no change, once two partly finished cases are counted", "least_change_taken_as_resolved": "0.45 eV"}}, "failed": {"a barrier's change between two contacts on one III–V crystal": "an error in a change of 0.22 eV, against a bar of 0.40 and 0.17 for predicting no change", "a barrier's change between two nitrides or other such compounds on Si or Ge": "an error in a change of 0.36 eV, against a bar of 0.40 and 0.26 for predicting no change"}}, "notes": ["every interface is clean and at 0 K; the search lets the outer 3 to 4 Å of each crystal mix, which for a reactive metal can take up most or all of the contact, as that may be only 11 Å thick", "the search is short and can miss the lowest arrangement, and the barriers have no image lowering or band bending", "the k-mesh is shifted to leave out the zone's centre, so states at a band's very edge aren't sampled; a negative barrier means that the Fermi level lies in the band, and its size is rough", "VASP supplied the band edges' small steps from the k-mesh to the true extrema, and the spin–orbit shift"], "caution": "Some of these results are doubtful; see the notes after them.", "electron_barrier_eV": 0.64, "hole_barrier_eV": 1.31, "hse06_band_gap_eV": 1.95, "interface_energy_J_per_m2": -1.41, "interface_energy_with_no_reservoir_J_per_m2": -0.78, "values_are": "means over the cells", "cells_without_a_result": 0, "barrier_standard_error_eV": 0.2, "barrier_standard_error_is": "from these cells' scatter", "chemical_potentials_against_the_elements_eV": {"B": -0.48, "P": -0.48, "Ca": 0.0}, "cells": [{"contact_face": "(111)", "contact_strains_percent": [-2.3, -6.0], "area_angstrom2": 61.6, "formula": "B60Ca24P70", "electron_barrier_eV": 0.84, "hole_barrier_eV": 1.1, "interface_energy_J_per_m2": -1.52, "rough_electron_barriers_at_the_semiconductors_upper_and_lower_faces_from_the_field_in_its_middle_eV": [0.71, 0.98], "k_mesh": [4, 4, 1], "largest_force_eV_per_angstrom": 0.036, "relaxation_settled": true, "thickest_mixed_layer_angstrom": 2.4, "contact_atoms": 24, "contact_atoms_over_3.6_angstrom_from_the_semiconductors": 7, "structure_from_the_learned_potential": {"lattice_angstrom": [[-6.409, 0.0, 0.0], [-3.205, -9.614, 0.0], [-1.015, -4.286, 40.413]], "species": ["P", "P", "Ca", "Ca", "Ca", "Ca", "Ca", "P", "P", "P", "P", "P", "P", "B", "B", "B", "B", "B", "B", "P", "P", "P", "P", "P", "P", "B", "B", "B", "B", "B", "B", "P", "P", "P", "P", "P", "P", "B", "B", "B", "B", "B", "B", "P", "P", "P", "P", "P", "P", "B", "B", "B", "B", "B", "B", "P", "P", "P", "P", "P", "P", "B", "B", "B", "B", "B", "B", "P", "P", "P", "P", "P", "P", "B", "B", "B", "B", "B", "B", "P", "P", "P", "P", "P", "P", "B", "B", "B", "B", "B", "B", "P", "P", "P", "P", "P", "P", "B", "B", "B", "B", "B", "B", "P", "P", "P", "P", "P", "P", "B", "B", "B", "B", "B", "B", "P", "P", "P", "P", "P", "P", "B", "B", "B", "B", "B", "B", "P", "P", "P", "P", "P", "P", "Ca", "Ca", "Ca", "Ca", "P", "P", "Ca", "Ca", "Ca", "Ca", "Ca", "Ca", "Ca", "Ca", "Ca", "Ca", "Ca", "Ca", "Ca", "Ca", "Ca"], "cartesian_positions_angstrom": [[-8.792, -7.724, -16.373], [-5.63, -5.182, -16.353], [-4.711, -7.371, -14.848], [-1.57, -1.637, -14.816], [-7.914, -5.562, -14.797], [-4.806, -3.547, -14.131], [-8.009, -9.307, -14.105], [-3.216, -1.62, -12.615], [-6.375, -1.61, -12.606], [-6.407, -7.528, -12.446], [-3.202, -5.274, -12.436], [-3.208, -7.57, -12.406], [-6.415, -5.232, -12.397], [-1.597, -1.604, -11.473], [-4.794, -1.603, -11.443], [-4.811, -7.903, -11.3], [-8.004, -7.912, -11.302], [-4.801, -4.901, -11.295], [-8.016, -4.91, -11.29], [-4.807, -9.602, -10.305], [-1.602, -3.212, -10.296], [-8.002, -9.602, -10.281], [-4.798, -3.212, -10.275], [-4.805, -6.407, -10.067], [-8.009, -6.411, -10.066], [-3.205, -9.603, -9.134], [-6.409, -3.213, -9.129], [-6.4, -9.605, -9.128], [-3.196, -3.21, -9.124], [-6.407, -6.406, -8.976], [-3.203, -6.411, -8.976], [-6.408, -1.601, -7.991], [-3.201, -1.601, -7.986], [-3.204, -8.041, -7.919], [-6.405, -8.039, -7.919], [-6.409, -4.777, -7.917], [-3.201, -4.78, -7.918], [-4.805, -1.6, -6.838], [-1.6, -1.601, -6.836], [-8.009, -8.032, -6.792], [-4.805, -8.031, -6.79], [-4.805, -4.786, -6.791], [-1.6, -4.787, -6.789], [-1.601, -3.19, -5.67], [-4.805, -9.628, -5.669], [-4.806, -3.189, -5.67], [-8.011, -9.628, -5.67], [-8.01, -6.41, -5.674], [-4.806, -6.409, -5.674], [-6.408, -6.409, -4.536], [-6.408, -3.197, -4.534], [-3.203, -6.409, -4.536], [-3.203, -3.197, -4.535], [-6.408, -9.621, -4.534], [-3.204, -9.62, -4.534], [-6.409, -4.807, -3.399], [-6.409, -1.602, -3.399], [-3.205, -4.807, -3.399], [-3.205, -1.602, -3.399], [-6.409, -8.012, -3.399], [-3.205, -8.012, -3.399], [-4.807, -8.012, -2.266], [-4.807, -4.807, -2.266], [-8.012, -8.012, -2.266], [-1.602, -4.807, -2.266], [-1.602, -1.602, -2.266], [-4.807, -1.602, -2.266], [-4.807, -6.409, -1.133], [-4.807, -3.205, -1.133], [-8.012, -6.409, -1.133], [-1.602, -3.205, -1.133], [-1.602, 0.0, -1.133], [-4.807, 0.0, -1.133], [0.0, 0.0, 0.0], [-3.205, -6.409, 0.0], [-3.205, 0.0, 0.0], [-6.409, -6.409, 0.0], [-6.409, -3.205, 0.0], [-3.205, -3.205, 0.0], [-3.205, -8.012, 1.133], [-3.205, -4.807, 1.133], [-6.409, -8.012, 1.133], [-6.409, -4.807, 1.133], [-6.409, -1.602, 1.133], [-3.205, -1.602, 1.133], [-4.807, -1.602, 2.266], [-8.012, -8.012, 2.266], [-1.602, -1.602, 2.266], [-4.807, -8.012, 2.266], [-4.807, -4.807, 2.266], [-1.602, -4.807, 2.266], [-8.012, -9.614, 3.399], [-8.012, -6.409, 3.399], [-4.807, -9.614, 3.399], [-4.807, -6.409, 3.399], [-4.807, -3.205, 3.399], [-1.602, -3.205, 3.399], [-3.202, -3.204, 4.534], [-3.203, -0.0, 4.532], [-6.412, -3.203, 4.534], [-0.002, 0.003, 4.531], [-3.202, -6.411, 4.536], [-6.411, -6.411, 4.536], [-3.191, -1.598, 5.67], [-6.409, -8.02, 5.673], [-6.424, -1.595, 5.666], [-3.204, -8.018, 5.674], [-3.195, -4.806, 5.668], [-6.42, -4.807, 5.667], [-4.81, -1.574, 6.761], [-4.807, -4.833, 6.773], [-4.807, -8.063, 6.808], [-8.011, -7.982, 6.812], [-1.603, -4.781, 6.83], [-1.6, -1.607, 6.849], [-4.814, -3.191, 7.83], [-4.806, -6.47, 7.891], [-8.015, -9.591, 7.914], [-8.009, -6.359, 7.966], [-1.604, -0.036, 8.023], [-1.602, -3.194, 8.03], [-6.367, -6.417, 9.059], [-3.246, -6.419, 9.06], [-3.311, -3.182, 9.054], [-6.308, -3.192, 9.076], [-3.266, 0.003, 9.124], [-6.352, 0.0, 9.13], [-3.639, -4.799, 10.129], [-5.972, -4.821, 10.169], [-6.544, -7.972, 10.245], [-3.058, -7.98, 10.264], [-3.64, -1.63, 10.264], [-5.98, -1.63, 10.269], [-1.616, -0.13, 11.661], [-1.634, -3.763, 11.934], [-4.616, -6.322, 12.263], [-7.932, -8.271, 12.742], [-2.29, -5.747, 13.888], [-5.383, -8.327, 14.07], [-3.248, -3.933, 15.759], [-6.533, -1.843, 15.372], [-3.306, -0.176, 16.062], [-3.351, -7.649, 15.841], [-6.532, -6.02, 15.619], [-2.396, -5.868, 19.089], [-5.594, -3.932, 18.836], [-2.369, -2.038, 19.018], [-5.655, -0.085, 18.953], [-5.602, -7.732, 19.158], [-7.818, -7.76, 22.257], [-4.628, -5.849, 22.39], [-7.786, -4.024, 22.186], [-4.52, -1.928, 22.276], [-1.31, -0.229, 22.35]]}, "structure_relaxed_in_r2scan": {"lattice_angstrom": [[-6.409, 0.0, 0.0], [-3.205, -9.614, 0.0], [-1.095, -4.369, 40.39]], "species": ["P", "P", "Ca", "Ca", "Ca", "Ca", "Ca", "P", "P", "P", "P", "P", "P", "B", "B", "B", "B", "B", "B", "P", "P", "P", "P", "P", "P", "B", "B", "B", "B", "B", "B", "P", "P", "P", "P", "P", "P", "B", "B", "B", "B", "B", "B", "P", "P", "P", "P", "P", "P", "B", "B", "B", "B", "B", "B", "P", "P", "P", "P", "P", "P", "B", "B", "B", "B", "B", "B", "P", "P", "P", "P", "P", "P", "B", "B", "B", "B", "B", "B", "P", "P", "P", "P", "P", "P", "B", "B", "B", "B", "B", "B", "P", "P", "P", "P", "P", "P", "B", "B", "B", "B", "B", "B", "P", "P", "P", "P", "P", "P", "B", "B", "B", "B", "B", "B", "P", "P", "P", "P", "P", "P", "B", "B", "B", "B", "B", "B", "P", "P", "P", "P", "P", "P", "Ca", "Ca", "Ca", "Ca", "P", "P", "Ca", "Ca", "Ca", "Ca", "Ca", "Ca", "Ca", "Ca", "Ca", "Ca", "Ca", "Ca", "Ca", "Ca", "Ca"], "cartesian_positions_angstrom": [[-8.735, -7.695, -16.352], [-5.631, -5.266, -16.288], [-4.738, -7.547, -14.911], [-1.568, -1.73, -14.806], [-7.918, -5.587, -14.755], [-4.797, -3.564, -14.153], [-8.015, -9.334, -14.121], [-3.22, -1.614, -12.61], [-6.375, -1.609, -12.602], [-6.414, -7.54, -12.443], [-3.204, -5.244, -12.421], [-3.212, -7.57, -12.42], [-6.415, -5.21, -12.39], [-1.598, -1.602, -11.481], [-4.797, -1.599, -11.431], [-4.813, -7.9, -11.318], [-8.011, -7.911, -11.313], [-4.804, -4.894, -11.295], [-8.017, -4.902, -11.293], [-4.809, -9.598, -10.309], [-1.604, -3.208, -10.294], [-8.008, -9.597, -10.277], [-4.802, -3.209, -10.268], [-4.809, -6.407, -10.077], [-8.015, -6.409, -10.077], [-3.209, -9.598, -9.133], [-6.413, -3.213, -9.126], [-6.403, -9.599, -9.129], [-3.199, -3.212, -9.121], [-6.411, -6.405, -8.983], [-3.207, -6.411, -8.982], [-6.411, -1.599, -7.992], [-3.202, -1.598, -7.988], [-3.208, -8.037, -7.921], [-6.406, -8.035, -7.923], [-6.412, -4.778, -7.92], [-3.203, -4.78, -7.92], [-4.807, -1.599, -6.838], [-1.601, -1.599, -6.834], [-8.011, -8.03, -6.793], [-4.807, -8.028, -6.789], [-4.807, -4.788, -6.792], [-1.603, -4.789, -6.788], [-1.602, -3.19, -5.671], [-4.807, -9.625, -5.669], [-4.807, -3.19, -5.673], [-8.011, -9.625, -5.671], [-8.012, -6.41, -5.672], [-4.807, -6.408, -5.671], [-6.409, -6.409, -4.533], [-6.409, -3.197, -4.534], [-3.205, -6.409, -4.533], [-3.205, -3.196, -4.534], [-6.409, -9.621, -4.533], [-3.204, -9.62, -4.533], [-6.409, -4.807, -3.399], [-6.409, -1.602, -3.399], [-3.205, -4.807, -3.399], [-3.205, -1.602, -3.399], [-6.409, -8.012, -3.399], [-3.205, -8.012, -3.399], [-4.807, -8.012, -2.266], [-4.807, -4.807, -2.266], [-8.012, -8.012, -2.266], [-1.602, -4.807, -2.266], [-1.602, -1.602, -2.266], [-4.807, -1.602, -2.266], [-4.807, -6.409, -1.133], [-4.807, -3.205, -1.133], [-8.012, -6.409, -1.133], [-1.602, -3.205, -1.133], [-1.602, 0.0, -1.133], [-4.807, 0.0, -1.133], [0.0, 0.0, 0.0], [-3.205, -6.409, 0.0], [-3.205, 0.0, 0.0], [-6.409, -6.409, 0.0], [-6.409, -3.205, 0.0], [-3.205, -3.205, 0.0], [-3.205, -8.012, 1.133], [-3.205, -4.807, 1.133], [-6.409, -8.012, 1.133], [-6.409, -4.807, 1.133], [-6.409, -1.602, 1.133], [-3.205, -1.602, 1.133], [-4.807, -1.602, 2.266], [-8.012, -8.012, 2.266], [-1.602, -1.602, 2.266], [-4.807, -8.012, 2.266], [-4.807, -4.807, 2.266], [-1.602, -4.807, 2.266], [-8.012, -9.614, 3.399], [-8.012, -6.409, 3.399], [-4.807, -9.614, 3.399], [-4.807, -6.409, 3.399], [-4.807, -3.205, 3.399], [-1.602, -3.205, 3.399], [-3.201, -3.203, 4.537], [-3.202, 0.002, 4.535], [-6.412, -3.203, 4.536], [-0.002, 0.003, 4.534], [-3.202, -6.41, 4.539], [-6.411, -6.409, 4.538], [-3.193, -1.596, 5.669], [-6.409, -8.014, 5.673], [-6.42, -1.596, 5.666], [-3.203, -8.015, 5.674], [-3.194, -4.805, 5.669], [-6.418, -4.806, 5.67], [-4.81, -1.571, 6.766], [-4.804, -4.831, 6.775], [-4.806, -8.054, 6.811], [-8.011, -7.976, 6.816], [-1.602, -4.786, 6.838], [-1.599, -1.605, 6.844], [-4.81, -3.192, 7.828], [-4.803, -6.46, 7.901], [-8.011, -9.58, 7.912], [-8.008, -6.364, 7.978], [-1.599, -0.032, 8.006], [-1.598, -3.192, 8.014], [-6.361, -6.417, 9.08], [-3.243, -6.42, 9.088], [-3.306, -3.178, 9.049], [-6.304, -3.19, 9.073], [-3.26, 0.01, 9.112], [-6.349, 0.007, 9.123], [-3.619, -4.784, 10.133], [-5.981, -4.809, 10.17], [-6.483, -7.985, 10.246], [-3.095, -7.992, 10.27], [-3.631, -1.62, 10.232], [-5.977, -1.62, 10.241], [-1.611, -0.136, 11.709], [-1.631, -3.806, 12.057], [-4.601, -6.33, 12.29], [-7.9, -8.261, 12.73], [-2.285, -5.807, 13.875], [-5.351, -8.326, 14.062], [-3.254, -3.918, 15.678], [-6.537, -1.829, 15.46], [-3.315, -0.164, 16.041], [-3.355, -7.638, 15.861], [-6.535, -6.031, 15.63], [-2.403, -5.884, 19.087], [-5.578, -3.931, 18.781], [-2.357, -2.057, 19.025], [-5.659, -0.098, 18.959], [-5.619, -7.753, 19.198], [-7.836, -7.818, 22.365], [-4.696, -5.787, 22.491], [-7.843, -4.052, 22.22], [-4.598, -1.946, 22.231], [-1.351, -0.226, 22.443]]}}, {"contact_face": "(110)", "contact_strains_percent": [-0.3, -6.0], "area_angstrom2": 61.6, "formula": "B54Ca19P64", "electron_barrier_eV": 0.44, "hole_barrier_eV": 1.51, "interface_energy_J_per_m2": -1.31, "rough_electron_barriers_at_the_semiconductors_upper_and_lower_faces_from_the_field_in_its_middle_eV": [0.53, 0.34], "k_mesh": [4, 4, 1], "largest_force_eV_per_angstrom": 0.107, "relaxation_settled": true, "thickest_mixed_layer_angstrom": 3.2, "contact_atoms": 19, "contact_atoms_over_3.6_angstrom_from_the_semiconductors": 0, "structure_from_the_learned_potential": {"lattice_angstrom": [[6.409, 0.0, 0.0], [0.0, 9.614, 0.0], [-2.473, 5.074, 35.021]], "species": ["P", "P", "Ca", "Ca", "Ca", "Ca", "Ca", "P", "P", "P", "P", "P", "P", "B", "B", "B", "B", "B", "B", "P", "P", "P", "P", "P", "P", "B", "B", "B", "B", "B", "B", "P", "P", "P", "P", "P", "P", "B", "B", "B", "B", "B", "B", "P", "P", "P", "P", "P", "P", "B", "B", "B", "B", "B", "B", "P", "P", "P", "P", "P", "P", "B", "B", "B", "B", "B", "B", "P", "P", "P", "P", "P", "P", "B", "B", "B", "B", "B", "B", "P", "P", "P", "P", "P", "P", "B", "B", "B", "B", "B", "B", "P", "P", "P", "P", "P", "P", "B", "B", "B", "B", "B", "B", "P", "P", "P", "P", "P", "P", "B", "B", "B", "B", "B", "B", "P", "P", "P", "P", "P", "P", "Ca", "Ca", "Ca", "Ca", "Ca", "P", "P", "Ca", "Ca", "Ca", "Ca", "Ca", "Ca", "Ca", "Ca", "Ca"], "cartesian_positions_angstrom": [[1.419, 2.591, -14.302], [1.117, 7.106, -13.925], [-0.072, 4.804, -12.725], [3.198, 2.138, -12.029], [0.019, 1.743, -11.782], [3.147, 7.655, -11.852], [0.011, 7.836, -11.468], [4.732, 0.076, -10.352], [1.673, 0.074, -10.335], [4.838, 3.639, -10.184], [4.817, 5.915, -10.189], [1.578, 3.652, -10.18], [1.591, 5.924, -10.153], [6.408, 0.029, -9.196], [3.206, 0.017, -9.114], [3.205, 3.305, -9.053], [3.207, 6.295, -9.05], [6.414, 3.291, -9.013], [6.405, 6.305, -9.022], [6.404, 8.013, -8.028], [3.208, 7.986, -8.015], [6.404, 1.61, -7.996], [3.21, 1.635, -7.989], [3.212, 4.803, -7.808], [6.404, 4.804, -7.795], [1.604, 8.004, -6.865], [4.805, 8.007, -6.861], [1.602, 1.62, -6.849], [4.806, 1.615, -6.838], [1.605, 4.806, -6.717], [4.805, 4.805, -6.707], [1.604, 3.187, -5.644], [1.598, 6.433, -5.653], [1.606, 0.002, -5.714], [4.815, 3.186, -5.642], [4.805, 6.436, -5.651], [4.809, -0.005, -5.706], [3.206, 0.0, -4.557], [3.21, 3.194, -4.524], [3.201, 6.422, -4.527], [6.413, 0.0, -4.558], [6.414, 3.193, -4.519], [6.405, 6.422, -4.525], [3.205, 1.602, -3.399], [3.205, 4.807, -3.399], [3.205, 8.012, -3.399], [6.409, 1.602, -3.399], [6.409, 4.807, -3.399], [6.409, 8.012, -3.399], [4.807, 8.012, -2.266], [4.807, 1.602, -2.266], [4.807, 4.807, -2.266], [1.602, 8.012, -2.266], [1.602, 1.602, -2.266], [1.602, 4.807, -2.266], [4.807, 9.614, -1.133], [4.807, 3.205, -1.133], [4.807, 6.409, -1.133], [1.602, 9.614, -1.133], [1.602, 3.205, -1.133], [1.602, 6.409, -1.133], [0.0, 6.409, 0.0], [0.0, 0.0, 0.0], [0.0, 3.205, 0.0], [3.205, 6.409, 0.0], [3.205, 0.0, 0.0], [3.205, 3.205, 0.0], [0.0, 8.012, 1.133], [0.0, 1.602, 1.133], [0.0, 4.807, 1.133], [3.205, 8.012, 1.133], [3.205, 1.602, 1.133], [3.205, 4.807, 1.133], [1.602, 4.807, 2.266], [1.602, 8.012, 2.266], [1.602, 1.602, 2.266], [4.807, 4.807, 2.266], [4.807, 8.012, 2.266], [4.807, 1.602, 2.266], [1.602, 6.409, 3.399], [1.602, 0.0, 3.399], [1.602, 3.205, 3.399], [4.807, 6.409, 3.399], [4.807, 0.0, 3.399], [4.807, 3.205, 3.399], [3.217, 3.203, 4.531], [3.218, 6.408, 4.534], [3.216, 0.002, 4.532], [-0.012, 3.198, 4.534], [-0.013, 6.408, 4.537], [-0.016, 0.004, 4.531], [3.228, 4.803, 5.666], [3.221, 8.012, 5.663], [3.227, 1.602, 5.67], [-0.018, 4.802, 5.669], [-0.024, 8.015, 5.664], [-0.019, 1.601, 5.676], [1.605, 4.797, 6.746], [1.598, 8.02, 6.739], [1.608, 1.595, 6.745], [4.806, 1.6, 6.865], [4.799, 8.015, 6.856], [4.807, 4.801, 6.855], [1.599, 9.614, 7.855], [1.607, 3.192, 7.849], [1.6, 6.411, 7.829], [4.817, 3.215, 8.025], [4.811, 6.408, 8.027], [4.804, 9.598, 8.028], [3.121, 9.611, 9.088], [0.086, 9.616, 9.09], [3.127, 3.183, 9.081], [0.088, 3.202, 9.08], [0.104, 6.418, 9.067], [3.1, 6.409, 9.068], [2.91, 1.593, 10.239], [0.301, 1.603, 10.218], [2.76, 8.007, 10.236], [0.454, 8.004, 10.239], [0.433, 4.813, 10.223], [2.788, 4.798, 10.22], [4.83, -0.026, 11.588], [4.809, 3.198, 11.602], [4.806, 6.434, 11.429], [1.54, 1.701, 12.903], [1.655, 5.86, 12.892], [5.023, 1.463, 13.964], [1.627, 3.794, 14.726], [6.817, 1.629, 16.258], [3.677, 8.847, 15.148], [4.946, 4.248, 14.961], [3.671, 1.808, 18.71], [5.852, 7.782, 17.844], [2.149, 5.275, 16.945], [6.821, 0.591, 20.244], [2.708, 7.505, 19.741], [5.816, 4.846, 19.745]]}, "structure_relaxed_in_r2scan": {"lattice_angstrom": [[6.409, 0.0, 0.0], [0.0, 9.614, 0.0], [-2.342, 4.983, 35.046]], "species": ["P", "P", "Ca", "Ca", "Ca", "Ca", "Ca", "P", "P", "P", "P", "P", "P", "B", "B", "B", "B", "B", "B", "P", "P", "P", "P", "P", "P", "B", "B", "B", "B", "B", "B", "P", "P", "P", "P", "P", "P", "B", "B", "B", "B", "B", "B", "P", "P", "P", "P", "P", "P", "B", "B", "B", "B", "B", "B", "P", "P", "P", "P", "P", "P", "B", "B", "B", "B", "B", "B", "P", "P", "P", "P", "P", "P", "B", "B", "B", "B", "B", "B", "P", "P", "P", "P", "P", "P", "B", "B", "B", "B", "B", "B", "P", "P", "P", "P", "P", "P", "B", "B", "B", "B", "B", "B", "P", "P", "P", "P", "P", "P", "B", "B", "B", "B", "B", "B", "P", "P", "P", "P", "P", "P", "Ca", "Ca", "Ca", "Ca", "Ca", "P", "P", "Ca", "Ca", "Ca", "Ca", "Ca", "Ca", "Ca", "Ca", "Ca"], "cartesian_positions_angstrom": [[1.395, 2.574, -14.317], [1.094, 7.15, -13.904], [-0.118, 4.792, -12.896], [3.21, 2.178, -12.142], [0.011, 1.704, -11.872], [3.173, 7.599, -12.055], [-0.012, 7.849, -11.502], [4.734, 0.074, -10.334], [1.675, 0.058, -10.343], [4.841, 3.615, -10.176], [4.816, 5.928, -10.173], [1.576, 3.636, -10.185], [1.6, 5.94, -10.158], [6.408, 0.024, -9.2], [3.206, 0.016, -9.129], [3.208, 3.297, -9.073], [3.208, 6.298, -9.057], [6.413, 3.299, -9.028], [6.41, 6.298, -9.031], [6.41, 8.008, -8.024], [3.207, 7.993, -8.017], [6.414, 1.615, -8.006], [3.204, 1.628, -8.0], [3.21, 4.797, -7.828], [6.411, 4.802, -7.803], [1.605, 7.997, -6.859], [4.807, 7.999, -6.857], [1.604, 1.618, -6.843], [4.809, 1.619, -6.849], [1.608, 4.803, -6.72], [4.805, 4.799, -6.718], [1.602, 3.184, -5.646], [1.604, 6.43, -5.656], [1.605, -0.002, -5.714], [4.808, 3.181, -5.646], [4.809, 6.43, -5.656], [4.805, 0.001, -5.716], [3.205, -0.001, -4.557], [3.206, 3.191, -4.52], [3.206, 6.423, -4.525], [6.409, -0.001, -4.56], [6.409, 3.194, -4.519], [6.411, 6.42, -4.525], [3.205, 1.602, -3.399], [3.205, 4.807, -3.399], [3.205, 8.012, -3.399], [6.409, 1.602, -3.399], [6.409, 4.807, -3.399], [6.409, 8.012, -3.399], [4.807, 8.012, -2.266], [4.807, 1.602, -2.266], [4.807, 4.807, -2.266], [1.602, 8.012, -2.266], [1.602, 1.602, -2.266], [1.602, 4.807, -2.266], [4.807, 9.614, -1.133], [4.807, 3.205, -1.133], [4.807, 6.409, -1.133], [1.602, 9.614, -1.133], [1.602, 3.205, -1.133], [1.602, 6.409, -1.133], [0.0, 6.409, 0.0], [0.0, 0.0, 0.0], [0.0, 3.205, 0.0], [3.205, 6.409, 0.0], [3.205, 0.0, 0.0], [3.205, 3.205, 0.0], [0.0, 8.012, 1.133], [0.0, 1.602, 1.133], [0.0, 4.807, 1.133], [3.205, 8.012, 1.133], [3.205, 1.602, 1.133], [3.205, 4.807, 1.133], [1.602, 4.807, 2.266], [1.602, 8.012, 2.266], [1.602, 1.602, 2.266], [4.807, 4.807, 2.266], [4.807, 8.012, 2.266], [4.807, 1.602, 2.266], [1.602, 6.409, 3.399], [1.602, 0.0, 3.399], [1.602, 3.205, 3.399], [4.807, 6.409, 3.399], [4.807, 0.0, 3.399], [4.807, 3.205, 3.399], [3.218, 3.201, 4.535], [3.212, 6.408, 4.534], [3.216, 0.002, 4.535], [-0.015, 3.202, 4.535], [-0.008, 6.408, 4.534], [-0.013, 0.002, 4.538], [3.218, 4.804, 5.667], [3.218, 8.013, 5.666], [3.224, 1.602, 5.676], [-0.016, 4.804, 5.669], [-0.015, 8.011, 5.669], [-0.019, 1.604, 5.679], [1.601, 4.788, 6.76], [1.602, 8.021, 6.759], [1.602, 1.602, 6.761], [4.805, 1.602, 6.873], [4.804, 8.011, 6.844], [4.804, 4.808, 6.852], [1.601, 9.627, 7.878], [1.6, 3.187, 7.888], [1.599, 6.402, 7.837], [4.8, 3.224, 8.024], [4.803, 6.416, 8.008], [4.805, 9.59, 8.019], [3.127, 9.626, 9.095], [0.073, 9.62, 9.095], [3.128, 3.189, 9.11], [0.066, 3.19, 9.099], [0.094, 6.41, 9.067], [3.102, 6.407, 9.062], [2.998, 1.594, 10.258], [0.191, 1.595, 10.239], [2.775, 8.006, 10.197], [0.444, 8.005, 10.21], [0.381, 4.812, 10.2], [2.81, 4.812, 10.206], [4.8, -0.005, 11.663], [4.809, 3.182, 11.631], [4.797, 6.407, 11.426], [1.54, 1.617, 12.869], [1.627, 5.91, 12.955], [4.976, 1.483, 13.973], [1.594, 3.762, 14.656], [6.77, 1.611, 16.263], [3.606, 9.039, 15.392], [4.935, 4.227, 14.95], [3.567, 2.127, 18.846], [5.89, 7.647, 17.764], [2.129, 5.24, 16.866], [6.808, 0.549, 20.045], [2.813, 7.4, 19.647], [6.061, 4.772, 19.763]]}}], "notes_on_the_results": {"notes": ["in cells 1 and 2 the two interfaces together are rich in the semiconductor's anions, as the search could choose among a face's endings and add atoms; a real contact with fewer to draw on could have another barrier", "in cell 2 none of the contact's atoms is clear of the semiconductor's, so the Fermi level is the reacted layer's, which needn't be a metal", "in all of its cells the two crystals have mixed, so the interface isn't abrupt: the barrier there is that of the mixed layer found, and not of the contact's own crystal and face, and the interface energy includes the heat of that reaction, as far as this thin cell and short search let it go", "the search could add or remove atoms at the chemical potentials given, as if from a reservoir, and the interface energy includes what that gained; had the two crystals been their only source, with pure elements left over, the same cells would give −0.78 J/m², or less if those elements reacted in turn", "in cell 2 the thin contact has sheared, changed its structure or lost its order, as most atoms in its middle have left its crystal's sites, and the interface energy includes what that gained"]}, "run_times": ["structure search with the learned potential PET-MAD, 2 runs (137 to 154 atoms): 510 to 511 s each on 16 vCPUs (Intel Xeon).", "r²SCAN relaxation in our DFT code, 2 runs (137 to 154 atoms): 135 to 171 s each on 16 vCPUs (AMD EPYC, Intel Xeon).", "r²SCAN single point in our DFT code (154 atoms): 629 s on 16 vCPUs (Intel Xeon).", "r²SCAN single point in our DFT code (137 atoms): 307 s on 16 vCPUs (Intel Xeon)."]}